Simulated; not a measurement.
{"film": "amorphous In–Ga–Zn oxide (In:Ga:Zn = 2:1:3)", "defect": "one added H", "method": "Plane-wave PAW DFT in VASP 6.6.1, with the potentials In_d, Ga_d_GW, Zn, O and H, at 450 eV, in a periodic amorphous cell of about 72 metal atoms, made self-consistent at the one k-point (¼, ¼, ¼). Each run begins with a rough one in PBEsol, which in a charged cell gives a BRMIX warning, as it starts from neutral atoms. Every run is a single point at a structure that r²SCAN relaxed in our DFT code, in a cell that a learned potential had quenched. A defect's structure is a minimum from a search about one site. It needn't be the lowest there, nor its charge the stable one. The cell has one defect for about 100 O, and a uniform background cancels any charge. Its O are matched to the perfect film's by the least movement, which also names any vacant site, and a distance from the defect is from the nearest of that site and its H. r²SCAN and LAK are meta-GGAs, and HSE06 is a screened hybrid. A shift is a core electron's binding energy, as XPS sees it, less its element's mean in the perfect cell. An initial-state shift has no hole, and is that of the depth of r²SCAN's 1s level, for the metals too. A shift with the hole comes from the cost in total energy of taking an electron from one atom's O 1s, In 3d, Ga 2p or Zn 2p shell and out of the cell, while the valence electrons relax, without spin, and the atoms and the other core electrons are held. That cost less the 1s level's depth is set against its mean over eight O, or two atoms of that metal, drawn at random from the perfect cell, and the difference is added to the initial-state shift. A defect's cell is aligned with the perfect one on the levels of the half of the atoms that lie furthest from the defect. The atoms described are any hydroxyl's O, the nearest metal to any H on metal and, where electrons are trapped, the nearby metal or pair of metals whose spheres gain most s electrons in r²SCAN. Beside an H, those must also match the metals that hold the electrons in our DFT code. If that leaves no O or no metal, the most changed one is added, which is that within 4 Å whose 1s level the defect moves most, up or down. In, Ga and Zn count as bonded to O within 2.65, 2.35 and 2.5 Å, and to H within 2.45, 2.2 and 2.25, and H to O within 1.3.", "film's_making": "The film is modelled by 7 cubic, periodic and stoichiometric cells of 162 atoms, with no surface and no hydrogen of their own. A learned potential cooled each from a melt, at 10 K/ps from 1,900 to 700 K, at no pressure. 3 more of this film's cells were dropped for beginning to crystallise. r²SCAN relaxed the cells to zero pressure, though a cube keeps a shear stress of about 1 GPa, and aged them: it put a vacancy (neutral, and +2) or a proton at each O, or a hydride beside each metal atom, relaxed, undid that and relaxed again, and kept any form that was over 0.04 eV lower with no O–O or metal–metal bond. A wider search can still find lower ones. A sputtered or ALD film isn't made so, and its structure may differ.", "known_errors": "An initial-state shift can have the wrong sign beside a defect: in our first 450 or so defects, r²SCAN's hole added 0.4 to 1.0 eV at a hydroxyl, and took 0.3 to 1.0 eV from a metal with trapped electrons, 0.2 ± 0.1 from a hydride's metal and 0.1 ± 0.2 from an O beside a vacancy. Beside a charged defect that was alone, with no free carriers, the shifts would be roughly 0.2 eV higher for each positive charge and lower for each negative one, which can be 100% of them, and that isn't added. The few drawn atoms leave the zero of the shifts with a hole unsure by about 0.04 eV, or 8% of a shift of 0.5 eV. In five defects' cells, a cutoff of 600 eV or four k-points moved r²SCAN's shifts by at most 0.01 eV, or 2% of their mean size. Between gases, such shifts were within about 5% of those of PySCF with all electrons, though each metal had only two or three gases. No larger cell was tried, and no second code has repeated a film.", "lab_check": "Against hydroxyls' measured O 1s shifts in eight crystalline hydroxides and oxyhydroxides, r²SCAN's were 14% (0.16 eV) off on average, mostly too small, which passes our bar of 25%. LAK's and HSE06's were 12% off. In amorphous InGaZnO₄, ZnGa₂O₄ and ZnAl₂O₄, seven separations of O 1s from a metal's line, less the same in that metal's own oxide, were 92% (0.23 eV) off in r²SCAN, which misses that bar, though the sources themselves scatter by 0.1 to 0.3 eV. The shifts of metal–metal bonds in GaSe and InSe had the right sign and were 33% too small, but are too few for a test. No shift at a vacancy or a hydride was checked.", "series": "XPS shifts: added H atoms in amorphous In–Ga–Zn oxide (In:Ga:Zn = 2:1:3)", "cell": {"name": "cell 6, site 148", "atoms_with_no_defect": "In24 Ga12 Zn36 O90", "side_Å": 12.56, "film's_density_g/cm³": 6.06}, "charge": "+1", "hydrogen_is": "a hydroxyl", "atoms_within_4_Å_of_the_defect_or_described_below,_by_their_numbers_in_this_cell,_xyz_in_Å": "H 162: 0.00 0.00 0.00; O 84: -0.96 0.12 -0.22; O 103: 1.54 -0.64 0.43; Ga 31: 0.79 -2.16 1.18; In 16: -1.40 -1.47 -1.60; O 147: 0.75 -1.19 -2.21; In 6: -1.44 2.09 -0.99; O 148: 0.46 1.97 -2.04; O 97: -0.70 -2.84 0.29; In 3: -2.95 -0.34 1.03; In 1: 2.61 0.67 1.74; O 126: 0.90 1.42 2.81; O 133: -2.01 0.78 2.47; In 7: 2.84 -1.19 -1.27; Zn 57: 0.63 0.40 -3.25; O 113: 0.05 -1.85 2.85; O 130: -0.55 3.39 0.30; O 112: -3.36 1.34 -0.34; In 2: 2.33 2.53 -1.17; O 110: -3.28 -1.53 -0.67; Zn 68: -0.19 2.97 2.18; In 21: -0.47 0.05 3.66; O 75: 3.42 0.76 -1.59; O 90: 2.74 2.60 0.91", "about_this_form": ["The film doesn't go back once this defect is undone, so its changes include a lasting rearrangement."], "atoms": [{"line": "O 1s of atom 84", "is": "a hydroxyl's O", "neighbours_(and_how_many_O_each_metal_has)": "In at 2.15 Å (6 O), In at 2.17 Å (5 O), In at 2.40 Å (6 O); H at 0.994 Å", "from_the_defect_Å": 0.99, "in_the_perfect_film": "Zn at 1.96 Å (4 O), In at 2.07 Å (5 O), In at 2.16 Å (5 O), In at 2.37 Å (6 O)", "moved_from_there_Å": 0.37, "initial-state_shift_in_r²SCAN_eV": 0.64, "of_which_the_change_from_the_perfect_film_eV": 0.45, "shift_with_the_hole_eV": {"r²SCAN": 1.24, "LAK": 1.38, "HSE06": 1.27}}, {"line": "In 3d of atom 16", "is": "the most changed metal within 4 Å", "neighbours": "O at 2.08, 2.10, 2.15, 2.23, 2.25 and 2.43 Å; nearest metal Zn at 2.83 Å", "from_the_defect_Å": 2.58, "in_the_perfect_film": "O at 2.03, 2.05, 2.07, 2.13 and 2.57 Å; nearest metal Zn at 2.90 Å", "moved_from_there_Å": 0.42, "initial-state_shift_in_r²SCAN_eV": -0.02, "of_which_the_change_from_the_perfect_film_eV": -0.33, "shift_with_the_hole_eV": {"r²SCAN": 0.05, "LAK": 0.06, "HSE06": 0.04}}], "other_atoms_within_4_Å": {"columns": "the atom (and its neighbours), its distance from the defect in Å, its initial-state shift in r²SCAN, and the change in that from the perfect film, in eV", "rows": ["O 103 (In2Ga, was In2GaZn) 1.72 0.18 -0.33", "Ga 31 (4 O) 2.58 -0.01 -0.13", "O 147 (In2Zn2) 2.62 0.08 -0.15", "In 6 (5 O) 2.72 0.23 -0.02", "O 148 (In3Zn) 2.87 -0.02 -0.09", "O 97 (InGa2Zn) 2.94 0.35 -0.06", "In 3 (6 O) 3.15 -0.44 -0.06", "In 1 (5 O) 3.20 0.14 0.03", "O 126 (In3Zn) 3.27 -0.09 0.23", "O 133 (In2Zn) 3.28 -0.28 -0.06", "In 7 (5 O, was 6 O) 3.33 -0.01 -0.15", "Zn 57 (4 O) 3.33 0.38 0.23", "O 113 (InGaZn) 3.40 0.29 0.06", "O 130 (In2Zn) 3.45 -0.33 0.03", "O 112 (In2Zn2) 3.63 0.11 0.01", "In 2 (6 O) 3.64 -0.35 -0.01", "O 110 (In2Zn2) 3.68 -0.35 -0.05", "Zn 68 (4 O) 3.69 -0.01 0.06", "In 21 (6 O) 3.69 0.17 0.22", "O 75 (In3) 3.85 -0.27 -0.03", "O 90 (In2Zn2) 3.88 0.17 0.01"]}, "initial-state_shifts_in_r²SCAN_of_the_cell's_89_O_other_than_a_hydroxyl's": {"mean_change_from_the_perfect_film_of_the_12_within_4_Å_eV": -0.04, "greatest_eV": {"here": 0.95, "at_the_same_sites_in_the_perfect_film": 0.96}, "number_over_+0.8_eV": {"here": 1, "at_the_same_sites_in_the_perfect_film": 1}}, "rough_addition_to_the_shifts_beside_the_defect_if_it_were_alone,_with_no_background_or_free_carriers,_as_a_point_charge_in_the_film's_calculated_static_permittivity_eV": 0.18, "mean_seconds_for_one_hole_on_16_vCPUs,_with_the_last_two_starting_from_r²SCAN's_orbitals": {"the start in PBEsol": 256, "r²SCAN": 404, "LAK": 476, "HSE06": 2661}, "run_times": ["r²SCAN ground state, with core levels and field gradients, in VASP, 2 runs (162 to 163 atoms): 612 to 694 s each on 16 vCPUs (AMD EPYC, Intel Xeon).", "single points with a core hole in r²SCAN, then LAK, then HSE06, in VASP, 2 runs (163 atoms): 3,733 to 3,866 s each on 16 vCPUs (AMD EPYC, Intel Xeon).", "LAK ground state, with core levels and field gradients, in VASP (163 atoms): 789 s on 16 vCPUs (Intel Xeon).", "HSE06 ground state, with core levels and field gradients, in VASP (163 atoms): 2,825 s on 16 vCPUs (AMD EPYC)."]}